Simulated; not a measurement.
{"step": "MoNCl3* + H* → MoNCl2* + HCl*", "face": "β-Mo₂N(001)", "about": "Part of a network of reactions for the thermal atomic layer deposition of Mo2N on itself. In rev-vdW-DF2 it had the lowest surface energy of 12 endings with the film's own formula, of 8 low-index faces that aren't polar, each in its smallest cell. In rev-vdW-DF2's tests of this slab with Cl, CO and an adatom, a finer k-mesh than the energies' moved an energy of adsorption by up to 0.03 eV (1.3%), a wider cell (where the site was the same) by 0.01 eV (0.4%), and more held layers by 0.01 eV (0.6%), where the percentages are of those energies' mean size. In rev-vdW-DF2 3.5% of the bulk crystal's phonon modes are imaginary, down to 125i cm⁻¹, so it may distort, though this slab didn't. By that functional's static energies this ending would take up more N wherever the film is stable, so a lone fragment here binds to a face that would probably be partly covered. Vibrations are taken on a rigid slab, so by the reduced mass the stretch of a bond to one of its N, other than H's, can be a quarter or more too low. The film is taken to be this form of the crystal, though it may grow in another, or be amorphous.", "method": "Plane-wave PAW DFT in our DFT code. rev-vdW-DF2 made the structures and vibrations, from starts that learned potentials proposed, and r²SCAN+rVV10, optB88-vdW and RPBE are single points on those structures. optB88-vdW is close kin to rev-vdW-DF2, so their agreement shows little, and RPBE has no dispersion, so it binds large fragments too weakly. A star marks what is adsorbed. Each fragment is alone in its cell on a clean face, where a film that grows is crowded and rough. Energies are electronic, with no zero-point energy unless they say so. The slab is Mo72N36, with its lowest 72 atoms held, in a cell of 1.08 nm² by 25 Å, with a dipole correction. Its k-mesh is 2×2 shifted for structures and 3×3 shifted for energies, which are extrapolated from a Gaussian smearing of 0.2 eV. Each energy had a search for lower electronic states. rev-vdW-DF2's also tested for a magnet, and the other methods have spin only where it found one. Wavenumbers are with the slab held still, so by the reduced mass the stretch of a bond to one of its atoms is too low, by up to about half where that atom is much the lighter. Reactants and products are each at their lowest found, and apart, from runs that aren't among those timed here. Atoms count as bonded within 1.22 times the sum of their covalent radii plus 0.1 Å, and hollows of different stacking aren't told apart.", "search": "The learned potential PET-MAD began 36 scans and 80 guesses with the bonds half made, and refined the lowest. Another learned potential climbed from 32 copies of the lowest tops. DFT tried 1 of the lowest paths, and a lower one may exist. Moves between sites and conformers are taken to be faster than the step. One calculator jumped between all these structures, which is the likely cause of any warning on its trajectory's energy.", "known_errors": ["Against 15 barriers of small molecules on Ru, Rh, Ir and NiAl, derived from measurements (three are those of functionals that match molecular beams, one of them RPBE), the mean absolute error was 0.41 eV (46% of the mean size) in rev-vdW-DF2, 0.50 (55%) in r²SCAN+rVV10, 0.35 (39%) in optB88-vdW and 0.16 (18%) in RPBE. On average rev-vdW-DF2 put the 7 from the gas 0.56 eV (77%) too low, the 5 splittings on the surface 0.29 eV (31%) too low and the 3 recombinations 0.28 eV (22%) too high. In rev-vdW-DF2, 29 differences between them of over 0.2 eV (0.87 on average) were 58% off, and 86% had the right sign. So rev-vdW-DF2 missed our pass mark (0.2 eV and 25%, with differences under 50% off and 85% right in sign). RPBE met it. Trends between faces are barely tested. No measured case had a halogen, a precursor or a large ligand, or was on Mo or a silicide.", "In all 26 whole reactions that were checked against tabulated enthalpies (of metal halides, carbonyls and RuO₄), all four methods put the way from the gaseous precursor to the film too far uphill, by a mean 1.6 to 1.9 eV a molecule (47% to 57% of the mean size). Their spread doesn't show this error, and how it's shared among the steps is unknown.", "A random 162 steps were searched again on PET-MAD alone, about three times as hard and from another seed. In rev-vdW-DF2 its top was over 0.1 eV lower (about 14% of a typical barrier) in 24, and that much higher in 11. Only 10 of the lower ones were converged saddles that lead to the products, and those were at most 0.5 eV lower.", "As a test of the program alone, VASP made r²SCAN+rVV10 single points on the same structures for 1099 steps of smaller fragments without spin. Its barriers differed from our DFT code's by a mean 0.004 eV (0.6% of their mean size), and by at most 0.03."], "outcome": "On the lowest proposed path DFT couldn't converge this step's saddle, so the barrier is only an estimate, which may be too high or too low. The top is no stationary point: DFT relaxed it with its reacting coordinates held where PET-MAD's path was highest, and with springs on any other bond within the adsorbate that was about to part. ", "reaction_energy_eV": {"rev-vdW-DF2": 2.15, "r²SCAN+rVV10": 2.29, "optB88-vdW": 2.11, "RPBE": 1.91, "range": "0.38 eV, 18% of their mean size (0.18 eV without RPBE)", "signs": "agree"}, "in_rev-vdW-DF2": {"apart": {"MoNCl3*": "Mo to 4 Mo; Cl to 1 Mo (×3); N to 1 Mo", "H*": "H to 4 Mo", "MoNCl2*": "Mo to 4 Mo; Cl to 1 Mo (×2); N to 1 Mo", "HCl*": "Cl to 1 Mo"}, "at_the_top": {"bonds_to_the_slab_Å": {"Mo1–Mo(s)": [2.71, 2.88, 2.89, 3.21], "Cl2–Mo(s)": [2.56], "Cl3–Mo(s)": [2.52], "N5–Mo(s)": [2.06]}, "own_bonds_Å": {"Mo1–Cl2": 2.43, "Mo1–Cl3": 2.4, "Mo1–N5": 1.72, "Cl4–H6": 1.32}, "bader_charge_e": -1.02, "bader_charges_e": {"Mo1": 1.1, "Cl2": -0.59, "Cl3": -0.58, "Cl4": -0.36, "N5": -0.92, "H6": 0.33}, "work_function_eV": {"clean": 4.15, "with_it": 4.22}, "d_band_centre_of_the_bonded_atoms_when_clean_eV": -0.3, "largest_move_of_a_slab_atom_Å": 0.13, "wavenumbers_cm-1": "53i 52 81 90 97 111 141 160 177 194 272 293 331 367 411 433 885 2467"}}, "doubts": ["Some of these results are doubtful; see the notes after them."], "notes_on_the_results": {"doubts": ["The top had the program's warning on its electronic state: density in vacuum."]}, "run_times": ["a search for a fragment's poses with the learned potential PET-MAD (113 atoms): 906 s on 16 vCPUs (Intel Xeon).", "a search for a step's saddles with the learned potential PET-MAD (114 atoms): 4,449 s on 16 vCPUs (Intel Xeon).", "rev-vdW-DF2 search for a saddle and its ends in our DFT code, with the learned potential PET-MAD choosing the steps (114 atoms): 2,678 s on 16 vCPUs (AMD EPYC).", "rev-vdW-DF2 relaxation of a slab in our DFT code (108 atoms): 56 s on 16 vCPUs (AMD EPYC).", "rev-vdW-DF2 single point on a slab in our DFT code, with a search for lower electronic states, 3 runs (108 to 114 atoms): 35 to 473 s each on 16 vCPUs (AMD EPYC, Intel Xeon).", "r²SCAN+rVV10 single point on a slab in our DFT code, with a search for lower electronic states, 2 runs (108 to 114 atoms): 218 to 332 s each on 16 vCPUs (AMD EPYC, Intel Xeon).", "optB88-vdW single point on a slab in our DFT code, with a search for lower electronic states, 2 runs (108 to 114 atoms): 78 to 247 s each on 16 vCPUs (AMD EPYC, Intel Xeon).", "RPBE single point on a slab in our DFT code, with a search for lower electronic states, 2 runs (108 to 114 atoms): 166 to 180 s each on 16 vCPUs (Intel Xeon).", "searches for saddles and their ends with a learned potential, and not DFT (114 atoms): 22 s on one shared H100.", "rev-vdW-DF2 force constants of an adsorbate by finite differences in our DFT code (114 atoms): 967 s on 16 vCPUs (Intel Xeon)."]}